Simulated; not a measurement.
{"material": "MoSe₂ on BiTeBr", "family": "stacked monolayers of unlike semiconductors", "design": {"first": "BiTeBr", "second": "MoSe2"}, "what": "The band offsets of one monolayer on another. The barrier for an electron is the second sheet's conduction edge less the first's, and for a hole the first's valence edge less the second's. Where a sheet's two faces are of different elements, the one named last faces the other sheet. A polar sheet's free structure may be given either way up. No sheet's stability was tested. Structures are Cartesian, in Å.", "method": "The programs are VASP 6.6.1 (our patched build r9) and our DFT code, both without spin polarisation. Each free sheet is relaxed in r²SCAN+rVV10 in VASP, within its structure type, after a rough relaxation in PBEsol. Its band edges against the vacuum are from HSE06 in VASP, plus a shift by spin–orbit coupling. Its r²SCAN edges, which are given for comparison, are also VASP's, without the coupling. For BiTeBr, the spin–orbit shift is the difference between HSE06's bands with and without the coupling, in our DFT code. That sheet's bands are then interpolated onto a finer k-mesh, with the help of r²SCAN's bands with the coupling, also from our DFT code. The rise in the vacuum level across BiTeBr is from HSE06 in VASP, plus what the coupling adds to it in our DFT code's HSE06. For MoSe₂, the spin–orbit shift is from r²SCAN in VASP. A slightly strained common cell gives the spacing, the binding and the dipole that joining makes, which is added to the offsets. The stack is relaxed in r²SCAN+rVV10 in VASP, with no dipole correction. Its binding and dipole are from single points in r²SCAN+rVV10 in our DFT code, with a dipole correction and without spin–orbit coupling. The common cell stands for a twisted or incommensurate stack, on which the spacing and binding depend. The sheets' mixing of states and screening of each other are left out, as are excitons, and an alloy is one ordered cell. The check against measurements used only VASP, with spin–orbit shifts from r²SCAN, so the steps in our DFT code are untested against measurement.", "check_against_measurements": {"summary": "No barrier for electrons was scored against a measurement in this family. Five between dichalcogenides of Mo, W or Pt were missed by 0.07 eV on average (Baranowski 2017, Li 2021, Catanzaro 2023, Zhao 2024, Zhang 2025). The one that was found for another sheet, from MoS₂ into BN, is converted from two measurements for holes that disagree (Xing 2020, Huberich 2026), and the calculation is 1.3 eV under their mean. The barrier for holes failed its check, mostly through doubtful measurements that it missed by up to 2.8 eV, as from WSe₂ into SnS₂ (Zribi 2019). It was 0.4 to 0.5 eV too small into BN from three dichalcogenides (Ulstrup 2019, Sushko 2020, Magorrian 2022), and 0.4 too large from MoSe₂ into PbI₂ (Xiao 2020). From WS₂ into GaS it is 0.97 eV, against 0.58 for stoichiometric GaS and 0.92 for a sulphur-poor film (Lu 2021). The least change below is a guess from those misses. No binding energy was checked.", "properties": {"barrier for electrons": {"bar": "unchecked", "least_change_taken_as_resolved": "0.6 eV"}}, "failed": {"barrier for holes": "an error in a change of 1.12 eV, against a bar of 0.35 and 1.07 for predicting no change, mostly through three doubtful measurements among nine"}}, "caution": "Some of these results are doubtful; see the notes after them.", "first": {"name": "BiTeBr", "formula": "BiTeBr", "structure_type": "octahedra, like CdI₂", "edges_against_the_facing_vacuum_eV": {"r2SCAN": {"valence": -6.791, "conduction": -4.794}, "HSE06": {"valence": -7.059, "conduction": -4.787}, "HSE06_with_spin_orbit_shift": {"valence": -6.918, "conduction": -5.692}}, "edges_in_this_cell's_zone": ["0.24 Å⁻¹ from Γ", "Γ"], "gap_eV": 1.226, "least_direct_gap_eV": 1.325, "vacuum_rise_from_far_to_facing_side_eV": 1.069, "before_relaxing": {"symbols": ["Br", "Bi", "Te"], "cell": [[4.0326, 0.0, 0.0], [-2.0163, 3.492334, 0.0], [0.0, 0.0, 17.483081]], "positions": [[0.0, 2.328223, 7.0], [0.0, 0.0, 8.591157], [2.0163, 1.164111, 10.483081]]}, "relaxed": {"symbols": ["Br", "Bi", "Te"], "cell": [[4.280194, 0.0, 0.0], [-2.140097, 3.706757, 0.0], [0.0, 0.0, 17.579722]], "positions": [[-0.0, 2.471171, 7.0], [-0.0, 0.0, 8.828595], [2.140097, 1.235586, 10.579722]]}}, "second": {"name": "MoSe2", "formula": "MoSe2", "structure_type": "trigonal prisms, like MoS₂", "edges_against_the_facing_vacuum_eV": {"r2SCAN": {"valence": -5.551, "conduction": -3.987}, "HSE06": {"valence": -5.744, "conduction": -3.84}, "HSE06_with_spin_orbit_shift": {"valence": -5.643, "conduction": -3.849}}, "edges_in_this_cell's_zone": ["K", "K"], "gap_eV": 1.795, "least_direct_gap_eV": 1.795, "vacuum_rise_from_far_to_facing_side_eV": 0.0, "before_relaxing": {"symbols": ["Se", "Mo", "Se"], "cell": [[3.3536, 0.0, 0.0], [-1.6768, 2.904303, 0.0], [0.0, 0.0, 17.349461]], "positions": [[-0.0, 1.936202, 7.0], [0.0, 0.0, 8.674731], [-0.0, 1.936202, 10.349461]]}, "relaxed": {"symbols": ["Se", "Mo", "Se"], "cell": [[3.307754, 0.0, 0.0], [-1.653877, 2.864599, 0.0], [0.0, 0.0, 17.318361]], "positions": [[-0.0, 1.909733, 7.0], [-0.0, 0.0, 8.65918], [-0.0, 1.909733, 10.318361]]}}, "alignment": "type III, with the conduction edge of BiTeBr 0.02 eV below the valence edge of MoSe₂", "barriers_from_first_into_second_eV": {"electron": 1.818, "hole": -1.249}, "stack": {"principal_strains": [[0.0112, 0.0112], [-0.0109, -0.0109]], "spacing_A": 3.495, "rigid_binding_meV_per_A2": 12.51, "rise_of_second_sheet_by_the_dipole_eV": -0.025, "before_relaxing": {"symbols": ["Br", "Bi", "Te", "Br", "Bi", "Te", "Br", "Bi", "Te", "Br", "Bi", "Te", "Se", "Mo", "Se", "Se", "Mo", "Se", "Se", "Mo", "Se", "Se", "Mo", "Se", "Se", "Mo", "Se", "Se", "Mo", "Se", "Se", "Mo", "Se"], "cell": [[8.656469, 0.0, 0.0], [-4.328234, 7.496722, 0.0], [0.0, 0.0, 24.210083]], "positions": [[0.0, 2.498907, 10.579722], [0.0, 0.0, 8.751127], [2.164117, 1.249454, 7.0], [-2.164117, 6.247268, 10.579722], [-2.164117, 3.748361, 8.751127], [0.0, 4.997815, 7.0], [4.328234, 2.498907, 10.579722], [4.328234, 0.0, 8.751127], [6.492351, 1.249454, 7.0], [2.164117, 6.247268, 10.579722], [2.164117, 3.748361, 8.751127], [4.328234, 4.997815, 7.0], [4.638234, 2.668907, 17.210083], [5.256554, 4.453841, 15.550903], [4.638234, 2.668907, 13.891722], [0.928319, 6.952748, 17.210083], [5.874873, 1.24096, 15.550903], [0.928319, 6.952748, 13.891722], [1.546638, 3.739867, 17.210083], [2.164958, 5.524801, 15.550903], [1.546638, 3.739867, 13.891722], [2.164957, 0.526986, 17.210083], [2.783277, 2.311921, 15.550903], [2.164957, 0.526986, 13.891722], [-1.544958, 4.810828, 17.210083], [-0.926638, 6.595762, 15.550903], [-1.544958, 4.810828, 13.891722], [7.72983, 1.597947, 17.210083], [-0.308319, 3.382881, 15.550903], [7.72983, 1.597947, 13.891722], [4.019915, 5.881788, 17.210083], [0.31, 0.17, 15.550903], [4.019915, 5.881788, 13.891722]]}, "relaxed": {"symbols": ["Br", "Bi", "Te", "Br", "Bi", "Te", "Br", "Bi", "Te", "Br", "Bi", "Te", "Se", "Mo", "Se", "Se", "Mo", "Se", "Se", "Mo", "Se", "Se", "Mo", "Se", "Se", "Mo", "Se", "Se", "Mo", "Se", "Se", "Mo", "Se"], "cell": [[8.656469, 0.0, 0.0], [-4.328234, 7.496722, 0.0], [0.0, 0.0, 24.381719]], "positions": [[0.004521, 2.503724, 10.542448], [0.000703, -0.001644, 8.730674], [2.163837, 1.249023, 7.000484], [-2.166156, 6.248204, 10.54549], [-2.162811, 3.750063, 8.728107], [-0.000843, 4.997442, 7.0], [4.32228, 2.495256, 10.524887], [4.327585, 0.000462, 8.729117], [6.492287, 1.249022, 7.000902], [2.167144, 6.244856, 10.544019], [2.162742, 3.747828, 8.730661], [4.329318, 4.99896, 7.000469], [4.638651, 2.670539, 17.381719], [5.25815, 4.456583, 15.709169], [4.642038, 2.670267, 14.050503], [0.926685, 6.949956, 17.37768], [5.87484, 1.238967, 15.712003], [0.924091, 6.955894, 14.033136], [1.546394, 3.741955, 17.375824], [2.165124, 5.525589, 15.70175], [1.549015, 3.740797, 14.027482], [2.164372, 0.526399, 17.376921], [2.781769, 2.312739, 15.707582], [2.165429, 0.530349, 14.029876], [-1.543035, 4.809557, 17.377503], [-0.928344, 6.595381, 15.703787], [-1.543831, 4.805596, 14.03185], [7.731274, 1.598224, 17.378661], [-0.306944, 3.381732, 15.703569], [7.72437, 1.59484, 14.035507], [4.018449, 5.883389, 17.37691], [0.310196, 0.169455, 15.703805], [4.022446, 5.880513, 14.029084]]}}, "notes_on_the_results": {"warnings": ["Whatever its alignment is said to be, the junction has next to no gap, by HSE06's or r²SCAN's edges or at the k-points of the strained stack. Electrons can then cross between the sheets, which the stack's coarse k-mesh counts badly, so the dipole, the barriers and the type of alignment are unreliable."]}, "run_times": ["HSE06 bands of a free sheet in our DFT code, on 12×12 k-points (3 atoms): 24 s on 16 vCPUs (Intel Xeon).", "HSE06 bands of a free sheet with spin–orbit coupling in our DFT code, on 12×12 k-points (3 atoms): 322 s on 16 vCPUs (AMD EPYC).", "r²SCAN bands of a free sheet with spin–orbit coupling in our DFT code, on 24×24 k-points (3 atoms): 55 s on 16 vCPUs (Intel Xeon).", "single point in r²SCAN+rVV10, in our DFT code, 3 runs (12 to 33 atoms): 13 to 47 s each on 8 vCPUs (AMD EPYC)."]}